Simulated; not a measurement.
{"formula": "CrMn2Pd9", "space_group": "P4/mmm", "property": "Bader charges", "method": {"name": "r²SCAN, with Bader's analysis of the density", "program": "our DFT code", "known_error": "In our tests on over 100 crystals, our DFT code's and VASP's mean charges of an element differed by 0.01 e in the median, and by about 0.3 e at most, in perchlorates, where our DFT code's match a calculation with all the electrons."}, "notes": ["A Bader charge is not an oxidation state: in a salt it's usually smaller, and in an alloy it also counts how the atoms share the space.", "Our own script averages the atoms' charges, and gives any maximum of the density on a bond between two like atoms of a non-metal or metalloid to those atoms.", "Electrons between the atoms, as in an electride, count as an atom's unless the density has a maximum there.", "The remaining notes are on the crystal's structure and ground state.", "r²SCAN puts the magnetic metals Cr, Fe and Co too low in energy beside many of their compounds, so one that has been made can seem unstable, most of all where that element is among its competing phases.", "r²SCAN can give a metal moments that are too large, or that the real one lacks, and can choose the wrong order."], "structure": {"cell": {"a": 3.896, "c": 11.712}, "sites": [["Cr", "1a", 0, 0, 0], ["Mn", "2g", 0, 0, 0.3336], ["Pd", "1c", 0.5, 0.5, 0], ["Pd", "2e", 0, 0.5, 0.5], ["Pd", "2h", 0.5, 0.5, 0.3328], ["Pd", "4i", 0, 0.5, 0.1654]], "relaxed_in": "r²SCAN", "starting_structure": "a calculated one from the Alexandria database"}, "values": {"mean_charges_e": {"Cr": 1.03, "Mn": 0.99, "Pd": -0.33}, "mean_basin_volumes_Å3": {"Cr": 10.7, "Mn": 10.8, "Pd": 16.2}}, "ground_state": {"method": "r²SCAN", "program": "our DFT code", "energy_above_hull_meV_per_atom": 7, "magnetic_order": "antiferromagnetic"}, "run_times": {"this_property": ["Our DFT code, r²SCAN single point with Bader charges (24 atoms, 294 k-points, spin-polarised): 72 s on 16 vCPUs (AMD EPYC)."]}}